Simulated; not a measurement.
{"formula": "YScO2S", "space_group": "P2_1/m", "property": "Bader charges", "method": {"name": "r²SCAN, with Bader's analysis of the density", "program": "our DFT code", "known_error": "In our tests on over 100 crystals, our DFT code's and VASP's mean charges of an element differed by 0.01 e in the median, and by about 0.3 e at most, in perchlorates, where our DFT code's match a calculation with all the electrons."}, "notes": ["A Bader charge is not an oxidation state: in a salt it's usually smaller, and in an alloy it also counts how the atoms share the space.", "Our own script averages the atoms' charges, and gives any maximum of the density on a bond between two like atoms of a non-metal or metalloid to those atoms.", "The remaining notes are on the crystal's structure and ground state.", "The gap in r²SCAN is typically 20 to 30% too narrow, by our tests."], "structure": {"cell": {"a": 6.339, "b": 3.925, "c": 7.295, "beta": 113.56}, "sites": [["Y", "2e", 0.1925, 0.25, 0.4417], ["Sc", "2e", 0.1609, 0.25, 0.9396], ["O", "2e", 0.9591, 0.25, 0.0985], ["O", "2e", 0.9935, 0.25, 0.6365], ["S", "2e", 0.5216, 0.25, 0.268]], "relaxed_in": "r²SCAN", "starting_structure": "a calculated one from the Alexandria database"}, "values": {"mean_charges_e": {"Y": 2.17, "Sc": 2.04, "O": -1.39, "S": -1.44}, "mean_basin_volumes_Å3": {"Y": 13.2, "Sc": 9.8, "O": 13.6, "S": 33.1}}, "ground_state": {"method": "r²SCAN", "program": "our DFT code", "energy_above_hull_meV_per_atom": 51, "magnetic_order": "none"}, "run_times": {"this_property": ["Our DFT code, r²SCAN single point with Bader charges (10 atoms, 240 k-points): 19 s on 4 vCPUs (AMD EPYC)."]}}